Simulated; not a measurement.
{"material": "amorphous SiO₂/largely crystalline HfO₂ with an oxide layer of 50% Ca and 50% Ta", "family": "dipole layers between amorphous silica and largely crystalline hafnia", "design": {"dopant": "Ta", "codopant": "Ca", "share": 50}, "added_cations_1e14_per_cm2": {"Ca": 3.63, "Ta": 3.63}, "method": "Learned potentials made this structure. NEP89 quenched the two films, and PET-MAD relaxed them, and then, with every mass set to 25 u, melted the middle of the stack at 5000 K, held it at 3200 K for 4.5 ps, cooled it to 1400 K in 9 ps and then to 100 K, and relaxed it. r²SCAN at 500 eV (PAW, Γ point, dipole correction) then relaxed it for up to 12 steps, towards 0.12 eV/Å. Atoms tagged 0 stayed where the potentials put them, and those tagged 2 moved as one body. The undoped stacks' and crystalline oxides' values were calculated beforehand in the DFT code, with the same PAW files. A threshold shift is the vacuum step of a blank, which is the same stack with a layer of HfO₂, less this stack's.", "check_against_measurements": "This method missed its check: for six elements, differences between mean shifts were 0.32 V off, where 0.25 was allowed and predicting no change gives 0.44. That supports a large change's direction, and not its size. The other quantities are unchecked. No measured shift was compared for Ca.", "limits": "There is no silicon channel, gate metal or fixed charge, and the layer was put at the interface by hand. The potentials have no explicit long-range electrostatics. PET-MAD's energies favour large dipoles more than r²SCAN's do, so it probably exaggerates differences between layers. The slab's free faces can set its gap. The melt's height is fixed by an assumed volume for each oxide, which the added thickness mostly repeats.", "note": "This is one small glass. Its step scatters from glass to glass by 0.6 to 1.2 V, depending on the layer, so only the mean of many is a prediction. A state's shares are as the DFT code divides it among the atoms, and another division would give other shares.", "zero_of_the_shifts": "The blank only adds HfO₂ to HfO₂, which should shift nothing, yet its vacuum step lies 0.26 ± 0.05 V from that of the stack with no layer, for an unknown cause. So the zero of these shifts is unsure by about that much, and those from the blank were mostly more negative than the measured ones.", "threshold_shift_of_all_cells_V": {"mean": -0.554, "standard_error": 0.076, "cells": 128, "mean_from_the_stack_with_no_layer": -0.289}, "r2SCAN": {"vacuum_step_hafnia_less_silica_eV": -0.662, "slab_gap_eV": 3.967, "highest_filled_state_shares": {"O": 0.94, "Si": 0.0, "Hf": 0.06, "Ca": 0.0, "Ta": 0.01}, "lowest_empty_state_shares": {"O": 0.39, "Si": 0.0, "Hf": 0.6, "Ca": 0.0, "Ta": 0.01}, "threshold_shift_V": -0.707, "largest_force_left_eV_per_angstrom": 0.06, "dopants": {"Ca": {"effective_coordination_number": 4.49, "oxygen_bond_angstrom": 2.344, "share_of_its_oxygens_on_Si": 0.53, "share_of_its_oxygens_on_Hf": 0.41}, "Ta": {"effective_coordination_number": 5.14, "oxygen_bond_angstrom": 1.948, "share_of_its_oxygens_on_Si": 0.19, "share_of_its_oxygens_on_Hf": 0.76}}, "Si_O_Si_bridges": 44, "oxygens_on_one_Si": 8, "O_O_bonds": 0}, "structure_from_the_learned_potentials": {"cell_angstrom": [10.5, 10.5, 29.0], "elements": "O O Si O O O O Si Si O O Si O O O Si O O Si Si Si O O Si O O O Si O O Si Si O O O O O Si Si O O O Si Si O O Si O O Si O O O O O O O O O Si O Si Si O O O O Si Si O O Si Hf O O O Hf Hf O O O Hf O Hf O Hf Hf O O Hf Hf O O O O Hf O O O O Hf Hf O Hf Hf O O O O O O O O O Hf Hf Hf Hf O O O O O Hf O O Hf O O O O Hf O O O Hf Hf O O O Hf O O O Ca Ta Ca Ca O O O O O Ta O O O Ta Ca O O O O Ta O O", "tags": "1000101110101100011011011111001100111011010100010001010111100101000010001122121211112122222221222112121221121122111212221221111111121222112212211111111111111111111111", "positions_angstrom": [[9.507, 2.821, 10.505], [0.514, 7.755, 7.931], [7.578, 5.099, 5.969], [5.448, 2.96, 7.323], [9.916, 0.258, 11.291], [6.96, 9.418, 5.752], [8.404, 7.213, 11.514], [8.382, 3.4, 11.572], [2.757, 0.452, 9.407], [1.35, 4.02, 5.385], [1.527, 0.599, 12.821], [0.034, 3.964, 6.369], [1.386, 1.013, 10.077], [4.143, 0.22, 17.793], [3.249, 5.728, 5.615], [6.077, 6.374, 8.223], [7.47, 6.648, 5.395], [9.754, 6.053, 9.562], [9.349, 1.249, 10.116], [3.808, 7.034, 6.379], [5.614, 4.668, 10.536], [6.903, 3.79, 10.914], [5.039, 7.69, 5.55], [4.379, 0.4, 11.786], [0.424, 6.643, 11.904], [7.01, 9.119, 10.252], [7.775, 1.127, 10.318], [4.546, 6.697, 12.419], [6.71, 7.757, 7.656], [0.316, 5.029, 7.561], [6.689, 0.132, 9.736], [1.036, 0.02, 11.407], [4.504, 6.445, 7.753], [2.979, 3.756, 7.456], [8.014, 2.508, 12.828], [3.297, 10.248, 10.776], [9.08, 4.831, 11.963], [4.164, 3.02, 8.28], [9.539, 6.139, 11.148], [7.803, 9.118, 12.962], [4.05, 3.232, 5.132], [1.776, 6.484, 9.66], [5.555, 2.891, 5.717], [7.22, 8.345, 11.693], [9.461, 0.794, 8.563], [3.743, 1.508, 8.689], [9.966, 0.881, 7.034], [5.494, 0.702, 10.665], [0.534, 10.145, 6.721], [2.902, 4.169, 5.865], [2.411, 9.718, 8.46], [6.084, 6.029, 9.779], [6.595, 4.036, 5.205], [4.901, 5.133, 11.934], [0.008, 2.388, 6.757], [3.945, 1.798, 12.491], [5.83, 7.561, 11.981], [3.15, 7.165, 11.717], [1.195, 8.895, 11.108], [0.559, 6.25, 8.572], [9.084, 4.483, 5.804], [4.905, 10.361, 14.506], [1.488, 8.949, 7.375], [4.566, 3.836, 9.623], [8.576, 0.774, 6.224], [6.12, 1.372, 5.542], [6.996, 5.216, 7.504], [7.029, 0.372, 6.478], [1.693, 7.34, 11.081], [2.605, 8.134, 6.489], [6.599, 0.377, 8.102], [6.583, 7.89, 6.032], [4.479, 4.238, 16.457], [8.521, 2.765, 18.016], [6.534, 5.533, 23.86], [1.615, 0.285, 22.054], [1.624, 3.846, 19.202], [2.726, 9.032, 22.336], [7.32, 10.428, 17.146], [9.392, 3.783, 21.855], [1.715, 7.127, 18.828], [0.425, 3.812, 15.378], [9.084, 3.135, 15.335], [9.881, 0.398, 19.794], [4.092, 2.035, 23.824], [1.109, 6.542, 16.867], [0.14, 0.282, 23.441], [4.145, 0.286, 21.86], [9.341, 2.034, 23.815], [2.729, 2.035, 22.344], [7.976, 5.532, 22.332], [9.339, 5.538, 23.811], [6.536, 9.028, 23.86], [2.928, 2.224, 20.185], [1.283, 2.033, 23.868], [5.391, 0.279, 23.445], [4.143, 3.782, 21.86], [9.193, 9.018, 15.531], [1.285, 3.447, 13.596], [6.862, 3.78, 22.053], [3.579, 7.261, 19.642], [5.389, 7.28, 23.438], [0.128, 5.103, 19.758], [5.39, 3.781, 23.446], [7.978, 2.032, 22.337], [7.92, 5.389, 19.972], [2.875, 5.246, 20.232], [1.612, 3.783, 22.054], [3.492, 3.647, 18.129], [5.846, 9.77, 19.505], [9.39, 7.282, 21.848], [6.862, 0.281, 22.05], [0.117, 5.868, 15.218], [5.46, 6.023, 16.539], [4.266, 0.581, 19.817], [0.137, 3.783, 23.443], [6.738, 6.062, 18.328], [2.726, 5.534, 22.338], [1.282, 5.535, 23.862], [9.394, 0.286, 21.853], [2.12, 8.135, 16.107], [4.14, 7.28, 21.854], [6.535, 2.029, 23.864], [10.377, 7.607, 19.829], [5.216, 5.928, 19.627], [5.539, 2.067, 19.95], [4.702, 3.819, 19.759], [0.637, 9.334, 20.218], [6.12, 0.886, 14.437], [2.936, 5.668, 16.313], [5.143, 9.14, 15.594], [0.137, 7.282, 23.435], [9.921, 7.52, 17.808], [1.609, 7.283, 22.043], [4.092, 9.03, 23.81], [7.976, 9.031, 22.33], [4.032, 7.335, 15.856], [4.688, 9.82, 12.949], [6.86, 7.282, 22.043], [1.284, 9.029, 23.86], [9.105, 3.684, 19.722], [9.341, 9.033, 23.805], [4.091, 5.535, 23.815], [0.935, 4.366, 17.306], [9.406, 7.463, 13.96], [5.716, 9.518, 17.704], [2.034, 10.432, 16.685], [5.765, 2.926, 13.432], [3.442, 0.453, 14.932], [8.196, 5.378, 16.993], [4.406, 7.96, 17.907], [10.149, 10.444, 17.791], [3.253, 9.124, 20.261], [7.76, 3.647, 16.601], [6.072, 4.047, 18.042], [1.372, 1.9, 15.606], [8.745, 9.079, 19.621], [8.803, 9.149, 17.334], [8.278, 0.553, 13.954], [0.308, 2.349, 19.524], [3.724, 3.249, 14.804], [7.114, 7.979, 17.692], [4.321, 6.736, 13.989], [2.462, 2.018, 14.0], [8.399, 1.869, 20.343], [6.199, 3.481, 15.54]]}, "structure_after_r2SCAN": {"cell_angstrom": [10.5, 10.5, 29.0], "elements": "O O Si O O O O Si Si O O Si O O O Si O O Si Si Si O O Si O O O Si O O Si Si O O O O O Si Si O O O Si Si O O Si O O Si O O O O O O O O O Si O Si Si O O O O Si Si O O Si Hf O O O Hf Hf O O O Hf O Hf O Hf Hf O O Hf Hf O O O O Hf O O O O Hf Hf O Hf Hf O O O O O O O O O Hf Hf Hf Hf O O O O O Hf O O Hf O O O O Hf O O O Hf Hf O O O Hf O O O Ca Ta Ca Ca O O O O O Ta O O O Ta Ca O O O O Ta O O", "tags": "1000101110101100011011011111001100111011010100010001010111100101000010001122121211112122222221222112121221121122111212221221111111121222112212211111111111111111111111", "positions_angstrom": [[9.535, 2.833, 10.475], [0.514, 7.755, 7.931], [7.578, 5.099, 5.969], [5.448, 2.96, 7.323], [9.918, 0.246, 11.264], [6.96, 9.418, 5.752], [8.463, 7.264, 11.521], [8.41, 3.404, 11.546], [2.758, 0.453, 9.403], [1.35, 4.02, 5.385], [1.538, 0.634, 12.79], [0.034, 3.964, 6.369], [1.39, 1.016, 10.066], [4.271, 0.352, 17.649], [3.249, 5.728, 5.615], [6.077, 6.374, 8.223], [7.47, 6.648, 5.395], [9.756, 6.065, 9.555], [9.359, 1.257, 10.111], [3.808, 7.034, 6.379], [5.637, 4.67, 10.515], [6.912, 3.777, 10.904], [5.039, 7.69, 5.55], [4.396, 0.42, 11.733], [0.464, 6.625, 11.876], [7.072, 9.141, 10.233], [7.783, 1.16, 10.306], [4.584, 6.724, 12.361], [6.71, 7.757, 7.656], [0.316, 5.029, 7.561], [6.718, 0.144, 9.727], [1.036, 0.023, 11.399], [4.504, 6.445, 7.753], [2.979, 3.756, 7.456], [8.066, 2.494, 12.787], [3.314, 10.236, 10.749], [9.068, 4.85, 11.935], [4.164, 3.02, 8.28], [9.559, 6.156, 11.144], [7.796, 9.165, 12.951], [4.05, 3.232, 5.132], [1.79, 6.484, 9.635], [5.555, 2.891, 5.717], [7.253, 8.377, 11.68], [9.461, 0.794, 8.563], [3.743, 1.508, 8.689], [9.966, 0.881, 7.034], [5.501, 0.711, 10.608], [0.534, 10.145, 6.721], [2.902, 4.169, 5.865], [2.411, 9.718, 8.46], [6.118, 6.029, 9.77], [6.595, 4.036, 5.205], [4.922, 5.152, 11.902], [0.008, 2.388, 6.757], [3.958, 1.832, 12.396], [5.866, 7.579, 11.911], [3.193, 7.191, 11.653], [1.205, 8.897, 11.099], [0.559, 6.25, 8.572], [9.084, 4.483, 5.804], [4.942, 10.455, 14.429], [1.488, 8.949, 7.375], [4.579, 3.846, 9.61], [8.576, 0.774, 6.224], [6.12, 1.372, 5.542], [6.996, 5.216, 7.504], [7.029, 0.372, 6.478], [1.719, 7.343, 11.057], [2.605, 8.134, 6.489], [6.599, 0.377, 8.102], [6.583, 7.89, 6.032], [4.592, 4.371, 16.304], [8.689, 2.964, 17.845], [6.692, 5.682, 23.703], [1.773, 0.434, 21.897], [1.772, 3.984, 19.054], [2.884, 9.181, 22.179], [7.449, 10.559, 16.951], [9.55, 3.933, 21.699], [1.856, 7.267, 18.704], [0.522, 3.961, 15.248], [9.18, 3.328, 15.172], [10.028, 0.567, 19.652], [4.25, 2.184, 23.668], [1.225, 6.672, 16.752], [0.298, 0.431, 23.284], [4.303, 0.435, 21.703], [9.498, 2.184, 23.659], [2.887, 2.184, 22.188], [8.134, 5.682, 22.175], [9.497, 5.687, 23.655], [6.694, 9.177, 23.704], [3.079, 2.367, 20.032], [1.441, 2.182, 23.711], [5.549, 0.429, 23.288], [4.3, 3.931, 21.704], [9.347, 9.175, 15.404], [1.38, 3.56, 13.466], [7.019, 3.93, 21.896], [3.724, 7.4, 19.501], [5.547, 7.429, 23.282], [0.281, 5.249, 19.607], [5.548, 3.93, 23.289], [8.136, 2.181, 22.181], [8.065, 5.54, 19.79], [3.031, 5.378, 20.077], [1.77, 3.932, 21.898], [3.63, 3.78, 17.981], [6.006, 9.943, 19.356], [9.548, 7.431, 21.692], [7.02, 0.431, 21.894], [0.234, 6.013, 15.099], [5.574, 6.165, 16.412], [4.414, 0.729, 19.669], [0.295, 3.932, 23.287], [6.862, 6.218, 18.161], [2.884, 5.684, 22.182], [1.44, 5.685, 23.705], [9.552, 0.436, 21.696], [2.235, 8.263, 16.01], [4.298, 7.43, 21.698], [6.693, 2.178, 23.708], [10.528, 7.768, 19.69], [5.362, 6.065, 19.475], [5.683, 2.219, 19.785], [4.846, 3.965, 19.611], [0.79, 9.496, 20.054], [6.132, 1.003, 14.369], [3.05, 5.788, 16.21], [5.25, 9.241, 15.489], [0.295, 7.432, 23.279], [10.057, 7.67, 17.669], [1.767, 7.432, 21.887], [4.25, 9.18, 23.654], [8.134, 9.181, 22.174], [4.131, 7.462, 15.762], [4.738, 9.86, 12.897], [7.018, 7.431, 21.886], [1.442, 9.179, 23.704], [9.252, 3.842, 19.564], [9.499, 9.183, 23.649], [4.248, 5.685, 23.659], [1.047, 4.5, 17.169], [9.433, 7.544, 13.921], [5.842, 9.667, 17.562], [2.079, 10.545, 16.592], [5.808, 2.983, 13.317], [3.479, 0.534, 14.845], [8.288, 5.565, 16.775], [4.566, 8.099, 17.786], [10.276, 10.606, 17.642], [3.405, 9.266, 20.104], [7.854, 3.823, 16.449], [6.212, 4.18, 17.865], [1.427, 2.027, 15.504], [8.89, 9.242, 19.464], [8.94, 9.3, 17.211], [8.286, 0.576, 13.999], [0.46, 2.49, 19.361], [3.804, 3.319, 14.696], [7.258, 8.138, 17.567], [4.38, 6.78, 13.924], [2.509, 2.111, 13.904], [8.554, 2.019, 20.18], [6.314, 3.698, 15.333]]}, "run_times": ["melt and quench of 2 cells with the learned potential PET-MAD, 64 runs (166 atoms): 2,098 to 5,606 s each on 4 vCPUs (AMD EPYC, Intel Xeon).", "r²SCAN relaxation, 128 runs (166 atoms): 123 to 838 s each on 16 vCPUs (AMD EPYC, Intel Xeon).", "HSE06 single point, 4 runs (166 atoms): 647 to 908 s each on 16 vCPUs (AMD EPYC, Intel Xeon)."]}